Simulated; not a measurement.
{"step": "CH2NH2* → CH2* + NH2*", "face": "tetragonal MoSi₂(110)", "about": "Part of a network of reactions for the thermal atomic layer deposition of MoSi2 on itself. The slab was cut from the crystal at rev-vdW-DF2's lattice (a = 3.215, c = 7.867 Å), and is 6.8 Å thick, with its lowest 50% of atoms held and Mo and Si outermost. In rev-vdW-DF2 its surface energy is 8% above that of the lowest face that was tried, (112), at chemical potentials midway between those of the film's equilibria with its two neighbouring solids. In rev-vdW-DF2's tests of this slab with Cl, CO and an adatom, a finer k-mesh than the energies' moved an energy of adsorption by up to 0.005 eV (0.2%), a wider cell (where the site was the same) by 0.007 eV (0.3%), and more held layers by 0.04 eV (2.1%), where the percentages are of those energies' mean size. The film is taken to be this form of the crystal, though it may grow in another, or be amorphous.", "method": "Plane-wave PAW DFT in our DFT code. rev-vdW-DF2 made the structures and vibrations, from starts that learned potentials proposed, and r²SCAN+rVV10, optB88-vdW and RPBE are single points on those structures. optB88-vdW is close kin to rev-vdW-DF2, so their agreement shows little, and RPBE has no dispersion, so it binds large fragments too weakly. A star marks what is adsorbed. Each fragment is alone in its cell on a clean face, where a film that grows is crowded and rough. Energies are electronic, with no zero-point energy unless they say so. The slab is Mo28Si56, with its lowest 42 atoms held, in a cell of 1.25 nm² by 22.5 Å, with a dipole correction. Its k-mesh is 2×2 shifted for structures and 3×3 for energies, which are extrapolated from a Gaussian smearing of 0.2 eV. Each energy had a search for lower electronic states. rev-vdW-DF2's also tested for a magnet, and the other methods have spin only where it found one. Wavenumbers are with the slab held still, so by the reduced mass the stretch of a bond to one of its atoms is too low, by up to about half where that atom is much the lighter. Reactants and products are each at their lowest found, and apart, from runs that aren't among those timed here. Atoms count as bonded within 1.22 times the sum of their covalent radii plus 0.1 Å, and hollows of different stacking aren't told apart.", "search": "The learned potential PET-MAD began 18 scans and 40 guesses with the bonds half made, and refined the lowest, which it also tried at 24 other places. Another learned potential climbed from 32 copies of the lowest tops. DFT tried 4 of the lowest paths, and a lower one may exist. Moves between sites and conformers are taken to be faster than the step. One calculator jumped between all these structures, which is the likely cause of any warning on its trajectory's energy.", "known_errors": ["Against 15 barriers of small molecules on Ru, Rh, Ir and NiAl, derived from measurements (three are those of functionals that match molecular beams, one of them RPBE), the mean absolute error was 0.41 eV (46% of the mean size) in rev-vdW-DF2, 0.50 (55%) in r²SCAN+rVV10, 0.35 (39%) in optB88-vdW and 0.16 (18%) in RPBE. On average rev-vdW-DF2 put the 7 from the gas 0.56 eV (77%) too low, the 5 splittings on the surface 0.29 eV (31%) too low and the 3 recombinations 0.28 eV (22%) too high. In rev-vdW-DF2, 29 differences between them of over 0.2 eV (0.87 on average) were 58% off, and 86% had the right sign. So rev-vdW-DF2 missed our pass mark (0.2 eV and 25%, with differences under 50% off and 85% right in sign). RPBE met it. Trends between faces are barely tested. No measured case had a halogen, a precursor or a large ligand, or was on Mo or a silicide.", "A random 162 steps were searched again on PET-MAD alone, about three times as hard and from another seed. In rev-vdW-DF2 its top was over 0.1 eV lower (about 14% of a typical barrier) in 24, and that much higher in 11. Only 10 of the lower ones were converged saddles that lead to the products, and those were at most 0.5 eV lower.", "As a test of the program alone, VASP made r²SCAN+rVV10 single points on the same structures for 1099 steps of smaller fragments without spin. Its barriers differed from our DFT code's by a mean 0.004 eV (0.6% of their mean size), and by at most 0.03."], "outcome": "The top is a saddle that was converged on DFT's forces, with a negative curvature along its mode. DFT relaxations from its two sides gave the structures before and after it. Those could stop at 0.05 eV/Å, so either may be a shelf and no true minimum.", "top_above_the_reactants_eV": {"rev-vdW-DF2": 1.19, "r²SCAN+rVV10": 1.26, "optB88-vdW": 1.16, "RPBE": 1.21, "range": "0.10 eV, 8% of their mean size (0.10 eV without RPBE)"}, "reaction_energy_eV": {"rev-vdW-DF2": -0.72, "r²SCAN+rVV10": -0.88, "optB88-vdW": -0.65, "RPBE": -0.54, "range": "0.34 eV, 49% of their mean size (0.23 eV without RPBE)", "signs": "agree"}, "rates": {"about": "By transition-state theory, at kT/h over the highest in free energy of the top and the two sides, with no tunnelling, diffusion or count of equivalent paths. Where two fragments meet, a constant is per site, and is to be multiplied by both coverages. The adsorbate's atoms vibrate harmonically on a rigid slab, with imaginary modes and those under 50 cm⁻¹ raised to that, which understates the entropy of what is loosely bound.", "°C": [200, 300, 400], "forward": {"rev-vdW-DF2_zero_point_change_to_the_top_eV": -0.15, "rev-vdW-DF2_prefactor_over_the_top_at_300_°C_per_s": "1.2e+13", "log10_rate_constant_per_s": {"rev-vdW-DF2": [1.9, 4.0, 5.4], "r²SCAN+rVV10": [1.2, 3.4, 4.9], "optB88-vdW": [2.2, 4.2, 5.6], "RPBE": [1.7, 3.8, 5.3], "range": [1.0, 0.8, 0.7], "range_without_RPBE": [1.0, 0.8, 0.7]}}, "backward": {"rev-vdW-DF2_zero_point_change_to_the_top_eV": -0.02, "rev-vdW-DF2_prefactor_over_the_top_at_300_°C_per_s": "4.9e+13", "log10_rate_constant_per_s": {"rev-vdW-DF2": [-6.6, -3.0, -0.4], "r²SCAN+rVV10": [-9.0, -5.0, -2.1], "optB88-vdW": [-5.5, -2.1, 0.4], "RPBE": [-4.9, -1.5, 0.8], "range": [4.1, 3.5, 2.9], "range_without_RPBE": [3.5, 2.9, 2.5]}}}, "in_rev-vdW-DF2": {"apart": {"CH2NH2*": "C to 1 Si; N to 1 Mo", "CH2*": "C to 1 Mo and 2 Si; H to 1 Mo", "NH2*": "N to 1 Mo and 1 Si"}, "along_the_path": {"before": {"eV_against_the_top_on_the_structures_mesh": -0.92, "parting_C1–N4_Å": 1.52, "bonded": "C to 1 Mo; N to 1 Si"}, "top": {"eV_against_the_top_on_the_structures_mesh": 0.0, "parting_C1–N4_Å": 2.24, "bonded": "C to 1 Mo; N to 1 Si"}, "after": {"eV_against_the_top_on_the_structures_mesh": -1.35, "parting_C1–N4_Å": 2.93, "bonded": "C to 1 Mo and 1 Si; N to 1 Mo and 1 Si"}}, "at_the_top": {"bonds_to_the_slab_Å": {"C1–Mo(s)": [2.08], "N4–Si(s)": [1.83]}, "own_bonds_Å": {"C1–H2": 1.1, "C1–H3": 1.1, "N4–H5": 1.02, "N4–H6": 1.02}, "bader_charge_e": -0.88, "bader_charges_e": {"C1": -0.33, "H2": 0.03, "H3": 0.03, "N4": -1.32, "H5": 0.36, "H6": 0.35}, "work_function_eV": {"clean": 4.45, "with_it": 4.07}, "d_band_centre_of_the_bonded_atoms_when_clean_eV": -0.11, "largest_move_of_a_slab_atom_Å": 0.42, "wavenumbers_cm-1": "345i 121 147 169 430 471 531 586 596 674 768 920 1334 1487 2953 3033 3337 3447", "structure_Å": "C1 0.00 0.00 2.02; H2 0.59 -0.71 2.61; H3 -0.51 0.71 2.69; N4 -1.76 -1.36 2.22; H5 -1.78 -2.19 2.82; H6 -2.45 -0.67 2.53; Mo(s) 0.17 0.46 -0.01; Si(s) -1.56 -1.58 0.42"}}, "run_times": ["a search for a fragment's poses with the learned potential PET-MAD (90 atoms): 247 s on 16 vCPUs (Intel Xeon).", "a search for a step's saddles with the learned potential PET-MAD (90 atoms): 1,012 s on 16 vCPUs (Intel Xeon).", "rev-vdW-DF2 search for a saddle and its ends in our DFT code, with the learned potential PET-MAD choosing the steps, 2 runs (90 atoms): 1,033 to 1,093 s each on 16 vCPUs (Intel Xeon).", "rev-vdW-DF2 relaxation of a slab in our DFT code (84 atoms): 23 s on 16 vCPUs (AMD EPYC).", "rev-vdW-DF2 single point on a slab in our DFT code, with a search for lower electronic states, 3 runs (84 to 90 atoms): 35 to 493 s each on 16 vCPUs (AMD EPYC, Intel Xeon).", "r²SCAN+rVV10 single point on a slab in our DFT code, with a search for lower electronic states, 2 runs (84 to 90 atoms): 129 to 251 s each on 16 vCPUs (AMD EPYC, Intel Xeon).", "optB88-vdW single point on a slab in our DFT code, with a search for lower electronic states, 2 runs (84 to 90 atoms): 44 to 63 s each on 16 vCPUs (AMD EPYC, Intel Xeon).", "RPBE single point on a slab in our DFT code, with a search for lower electronic states, 2 runs (84 to 90 atoms): 101 to 102 s each on 16 vCPUs (Intel Xeon).", "searches for saddles and their ends with a learned potential, and not DFT (90 atoms): 7 s on one shared H100.", "rev-vdW-DF2 force constants of an adsorbate by finite differences in our DFT code (90 atoms): 707 s on 16 vCPUs (Intel Xeon)."]}